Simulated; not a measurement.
{"formula": "YAlS3", "space_group": "R-3", "property": "band gap under pressure", "method": {"name": "r²SCAN, from cells of slightly less and more volume with the shape and atoms relaxed, at 0 K", "program": "dft", "known_error": "In our tests of r²SCAN on nine mostly stiff crystals without moments, the gap's dE/d ln V was on average 1.0 eV from the measured one and its dE/dP 7 meV per GPa, though a soft crystal's error per GPa can be many times that."}, "notes": ["The remaining notes are on the crystal's structure and ground state.", "The gap in r²SCAN is typically 20 to 30% too narrow, by our tests."], "caution": "Some of these results are doubtful; see the notes after them.", "values": {"gap_slope_with_pressure_meV_per_GPa": -7.5, "gap_slope_with_log_volume_eV": 0.65, "least_direct_gap_slope_with_log_volume_eV": -0.35, "hydrostatic_bulk_modulus_GPa": 87.4}, "structure": {"cell": {"a": 6.448, "c": 17.597}, "sites": [["Y", "6c", 0, 0, 0.1453], ["Al", "6c", 0, 0, 0.3419], ["S", "18f", 0.0137, 0.3778, 0.9236]], "relaxed_in": "r²SCAN", "starting_structure": "a calculated one from the Alexandria database"}, "ground_state": {"method": "r²SCAN", "program": "dft", "energy_above_hull_meV_per_atom": 108, "band_gap_eV": 2.43, "magnetic_order": "none"}, "notes_on_the_results": {"notes": ["With 2% less and more volume (steps of 0.02 in ln V), and the shape and atoms relaxed, the pressure changes by +1.82 and −1.68 GPa, which is a bulk modulus of 87.4 GPa. Each 1% of volume changes a by 0.31% and c by 0.38%.", "The r²SCAN gap changes by −14 meV when squeezed and by +12 meV when stretched, so dE/d ln V is 0.65 eV and dE/dP is −7.5 meV per GPa.", "The least direct gap changes by +6 meV when squeezed and by −8 meV when stretched, so its dE/d ln V is −0.35 eV and its dE/dP is 4.0 meV per GPa.", "A slope of under 1 eV in the volume is within the method's error, so even its sign is unsure.", "The remaining notes are on the crystal's structure and ground state.", "Another structure of this formula, one from Alexandria in space group Ama2, lies 70 meV per atom below the crystal."]}, "run_times": {"this_property": ["r²SCAN relaxation in a fixed cell, 5 runs (10 atoms, 6×6×6 k-mesh): from 5 s (1 step) to 26 s (3 steps) on 16 vCPUs, summing to 55 s.", "r²SCAN single point with band energies, 3 runs (10 atoms, bands at 41 k-points): from 7 s to 8 s (both of those: 50 k-points) on 4 vCPUs (Intel Xeon), summing to 23 s.", "Together these used 16 vCPU-minutes."]}}